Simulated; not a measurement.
{"formula": "C21H19P", "space_group": "P1", "property": "band gap", "method": {"name": "HSE06, without phonons or spin–orbit coupling, but for the values that name the coupling", "program": "dft", "known_error": ""}, "notes": ["Coordinates of k are in the reciprocal axes of the conventional cell."], "values": {"band_gap_eV": 3.6, "gap_type": "indirect", "valence_top_at": "zone-boundary point k = (0.5, 0.5, −0.5)", "conduction_bottom_at": "zone-boundary point k = (0, 0.5, −0.5)", "least_direct_gap_eV": 3.74, "least_direct_gap_at": "zone-boundary point k = (0.5, 0, −0.5)", "band_gap_with_spin_orbit_eV": 3.6}, "structure": {"cell": {"a": 5.526, "b": 8.069, "c": 8.996, "alpha": 102.17, "beta": 102.31, "gamma": 92.35}, "sites": [["C", "1a", 0, 0, 0], ["C", "1a", 0.0045, 0.1556, 0.9573], ["C", "1a", 0.0735, 0.7282, 0.3178], ["C", "1a", 0.1363, 0.7965, 0.4781], ["C", "1a", 0.2585, 0.3316, 0.5597], ["C", "1a", 0.3216, 0.2711, 0.418], ["C", "1a", 0.3343, 0.5153, 0.8231], ["C", "1a", 0.4049, 0.4645, 0.6744], ["C", "1a", 0.4688, 0.6045, 0.9626], ["C", "1a", 0.5311, 0.3436, 0.3834], ["C", "1a", 0.5698, 0.938, 0.8656], ["C", "1a", 0.5753, 0.093, 0.8215], ["C", "1a", 0.605, 0.2841, 0.2316], ["C", "1a", 0.6133, 0.538, 0.6378], ["C", "1a", 0.6734, 0.4786, 0.4955], ["C", "1a", 0.6926, 0.8645, 0.2982], ["C", "1a", 0.7531, 0.9309, 0.4582], ["C", "1a", 0.7819, 0.8899, 0.9558], ["C", "1a", 0.7917, 0.2022, 0.8673], ["C", "1a", 0.8518, 0.7622, 0.2258], ["C", "1a", 0.9758, 0.8972, 0.5485], ["H", "1a", 0.0214, 0.9494, 0.6736], ["H", "1a", 0.1673, 0.9628, 0.0683], ["H", "1a", 0.0943, 0.2738, 0.5838], ["H", "1a", 0.1742, 0.2403, 0.9931], ["H", "1a", 0.1981, 0.6471, 0.2644], ["H", "1a", 0.1438, 0.4721, 0.8206], ["H", "1a", 0.2069, 0.1656, 0.3336], ["H", "1a", 0.3097, 0.7687, 0.5469], ["H", "1a", 0.3727, 0.6244, 0.0577], ["H", "1a", 0.3992, 0.8542, 0.8308], ["H", "1a", 0.4093, 0.1289, 0.7515], ["H", "1a", 0.5068, 0.1625, 0.1651], ["H", "1a", 0.5204, 0.8936, 0.2288], ["H", "1a", 0.5678, 0.3766, 0.1581], ["H", "1a", 0.6278, 1.01, 0.5126], ["H", "1a", 0.7271, 0.6455, 0.7187], ["H", "1a", 0.8044, 0.2705, 0.2506], ["H", "1a", 0.7937, 0.3236, 0.8339], ["H", "1a", 0.8344, 0.5383, 0.47], ["P", "1a", 0.7933, 0.684, 0.0134]], "relaxed_in": "r²SCAN+rVV10", "starting_structure": "a measured one from the Crystallography Open Database"}, "ground_state": {"method": "r²SCAN+rVV10", "program": "dft", "energy_above_hull_meV_per_atom": 160, "band_gap_eV": 2.87, "magnetic_order": "none"}, "notes_on_the_results": {"notes": ["Spin–orbit coupling doesn't change the gap in r²SCAN on this structure, and so is taken not to change HSE06's.", "The remaining notes are on the crystal's structure and ground state.", "Its volume ends 6% smaller than in the measured structure from which it began. The calculation leaves out thermal and zero-point expansion."]}, "run_times": {"this_property": ["HSE06 single point with band energies (41 atoms, 24 k-points, bands at 6 k-points): 33 s on 16 vCPUs (AMD EPYC).", "r²SCAN single point, 2 runs (41 atoms): 11 s (24 k-points) and 18 s (112 k-points) on 16 vCPUs (AMD EPYC).", "r²SCAN single point with band energies, 3 runs (41 atoms, 24 k-points): from 10 s (bands at 61 k-points) to 15 s (bands at 30 k-points) on 16 vCPUs (AMD EPYC), summing to 39 s.", "r²SCAN+SOC single point with band energies (41 atoms, 24 k-points, with a search for the band edges over many further k-points): 87 s on 16 vCPUs (AMD EPYC).", "Together these used 50 vCPU-minutes.", "Of these, the runs added for a study of the band edges with spin–orbit coupling (methods run: r²SCAN, r²SCAN+SOC) used 41 vCPU-minutes.", "A calculation may also rest on runs that weren't added for it."]}}